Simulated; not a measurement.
{"formula": "Ba2Ni", "space_group": "P4_2/mnm", "property": "optical response and colour of a metal", "method": {"name": "r²SCAN", "program": "dft", "known_error": "In our tests on 21 metals, its reflectance near 633 nm missed the measured one by 4 percentage points in the median, but by 19 to 28 in copper, TiN and AuAl₂, and in an earlier test by 38 in VN."}, "notes": ["The spectrum is that of independent particles, without local fields or spin–orbit coupling. The free electrons' damping isn't calculated, but taken as 0.1 eV. The transitions between bands are smeared by 0.1 eV, and their lifetimes, which would smooth peaks and dips, are left out.", "A reflectance is a flat surface's at normal incidence, and the colour is that of its mirror reflection in daylight. They and ε are means over polarisations. The film is free-standing and has that mean ε, and the sunlight is AM1.5G. The sphere is far smaller than the wavelength, and a value for a range is a mean over photon energy.", "The lowest plasmon is taken as the first energy at which ε₁ rises through zero with an ε₂ under 2, or under 5 if that zero is sharp. The strongest peak of energy loss can lie far higher."], "values": {"unscreened_plasma_energy_of_free_electrons_eV": 1.99, "least_unscreened_plasma_energy_over_polarisations_eV": 1.93, "polarisation_of_plasmon_and_onset": "none, as they are those of the mean ε", "lowest_plasmon_eV": 7.63, "interband_onset_eV": null, "reflectance_percent": {"450 nm": 52, "550 nm": 55, "633 nm": 56, "650 nm": 56}, "permittivity_at_633_nm": {"ε1": -4.6, "ε2": 14}, "interband_ε2": {"0.5 eV": 23, "0.75 eV": 30, "1 eV": 26, "1.25 eV": 24, "1.5 eV": 25, "2 eV": 13, "3 eV": 6.0, "5 eV": 1.6}, "plasmonic_quality_−ε1/ε2_at_633_nm": 0.33, "colour_CIELAB": {"L*": 79, "a*": 1, "b*": 3, "C*": 3}, "sunlight_absorbed_by_an_opaque_piece_percent": 46, "daylight_through_a_10_nm_film_percent": 36, "width_of_hyperbolic_range_eV": 0.0, "absorption_of_a_small_sphere_in_water_um2_per_um3": {"400 to 700 nm": 31, "700 to 1350 nm": 6.1}, "mean_interband_ε2_from_800_to_2500_nm": 26}, "structure": {"cell": {"a": 7.384, "c": 4.567}, "sites": [["Ba", "4f", 0.3004, 0.3004, 0], ["Ni", "2a", 0, 0, 0]], "relaxed_in": "r²SCAN", "starting_structure": "a calculated one from the Open Quantum Materials Database"}, "ground_state": {"method": "r²SCAN", "program": "dft", "energy_above_hull_meV_per_atom": 100, "magnetic_order": "none"}, "notes_on_the_results": {"notes": ["The free electrons' plasma energy is 1.99 eV (2.0 across c and 1.9 along c). The mean ε₁ first rises through zero at 0.31 eV, but with an ε₂ of 22 that is too damped to count as a plasmon. The lowest zero that is sharp, or has little loss, is the plasmon at 7.63 eV. By axis, the lowest plasmons are: 7.36 eV (a zero at 0.33 eV is too damped) across c and none under 8 eV (a zero at 0.28 eV is too damped) along c.", "Up to 8 eV, the mean ε₂ of the transitions between bands has local peaks of 32 at 0.7 eV and 2.0 at 6.0 eV. It is already over 1 at 0.3 eV, the lowest energy that is looked at, so no onset is given. A clear window, in which it stays under 1 just above the plasmon, is looked for only where the plasmon lies under 5 eV.", "At 633 nm, depending on the polarisation, it reflects 59% across c and 49% along c, a contrast of 10 points.", "Between 0.5 and 5 eV, a small sphere of it in water absorbs with its most prominent peak at 4.50 eV, where its cross-section for each volume is 156 μm² per μm³ and ε is −2.8 + 2.0i for the polarisation that absorbs most. The sphere's plasmon needs ε₁ near −3.5 and a small ε₂.", "From 7.36 eV to 8 eV, the highest that is looked at, ε₁ is negative for one polarisation and positive for another, and that is the widest of several such stretches. But to count as hyperbolic it has to be larger in size than ε₂ in both, and no such range is 0.05 eV wide. Within that stretch it comes nearest at 7.74 eV, where ε is 0.18 + 0.97i across c and −0.16 + 0.84i along c.", "The remaining notes are on the crystal's structure and ground state.", "Another structure of this formula, one from Alexandria in space group C2/m, lies 70 meV per atom below the crystal."]}, "run_times": {"this_property": ["r²SCAN single point with independent-particle optics (6 atoms, 250 k-points, 135 bands, k·p interpolation between the k-points): 2.2 min on 4 vCPUs (Intel Xeon)."]}}